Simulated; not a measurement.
{"material": "amorphous SiO₂/largely crystalline HfO₂ with an oxide layer of 75% Ba and 25% Rb", "family": "dipole layers between amorphous silica and largely crystalline hafnia", "design": {"dopant": "Ba", "codopant": "Rb", "share": 25}, "added_cations_1e14_per_cm2": {"Ba": 5.44, "Rb": 1.81}, "method": "Learned potentials made this structure. NEP89 quenched the two films, and PET-MAD relaxed them, and then, with every mass set to 25 u, melted the middle of the stack at 5000 K, held it at 3200 K for 4.5 ps, cooled it to 1400 K in 9 ps and then to 100 K, and relaxed it. r²SCAN at 500 eV (PAW, Γ point, dipole correction) then relaxed it for up to 12 steps, towards 0.12 eV/Å. Atoms tagged 0 stayed where the potentials put them, and those tagged 2 moved as one body. The undoped stacks' and crystalline oxides' values were calculated beforehand in the DFT code, with the same PAW files. A threshold shift is the vacuum step of a blank, which is the same stack with a layer of HfO₂, less this stack's.", "check_against_measurements": "This method missed its check: for six elements, differences between mean shifts were 0.32 V off, where 0.25 was allowed and predicting no change gives 0.44. That supports a large change's direction, and not its size. The other quantities are unchecked. No measured shift was compared for Ba. No measured shift was compared for Rb.", "limits": "There is no silicon channel, gate metal or fixed charge, and the layer was put at the interface by hand. The potentials have no explicit long-range electrostatics. PET-MAD's energies favour large dipoles more than r²SCAN's do, so it probably exaggerates differences between layers. The slab's free faces can set its gap. The melt's height is fixed by an assumed volume for each oxide, which the added thickness mostly repeats.", "note": "This is one small glass. Its step scatters from glass to glass by 0.6 to 1.2 V, depending on the layer, so only the mean of many is a prediction. A state's shares are as the DFT code divides it among the atoms, and another division would give other shares.", "zero_of_the_shifts": "The blank only adds HfO₂ to HfO₂, which should shift nothing, yet its vacuum step lies 0.26 ± 0.05 V from that of the stack with no layer, for an unknown cause. So the zero of these shifts is unsure by about that much, and those from the blank were mostly more negative than the measured ones.", "threshold_shift_of_all_cells_V": {"mean": -1.419, "standard_error": 0.091, "cells": 123, "mean_from_the_stack_with_no_layer": -1.155}, "r2SCAN": {"vacuum_step_hafnia_less_silica_eV": -0.961, "slab_gap_eV": 3.276, "highest_filled_state_shares": {"O": 0.84, "Si": 0.0, "Hf": 0.0, "Ba": 0.15, "Rb": 0.0}, "lowest_empty_state_shares": {"O": 0.39, "Si": 0.0, "Hf": 0.61, "Ba": 0.0, "Rb": 0.0}, "threshold_shift_V": -0.21, "largest_force_left_eV_per_angstrom": 0.2, "dopants": {"Ba": {"effective_coordination_number": 4.88, "oxygen_bond_angstrom": 2.668, "share_of_its_oxygens_on_Si": 0.41, "share_of_its_oxygens_on_Hf": 0.55}, "Rb": {"effective_coordination_number": 5.52, "oxygen_bond_angstrom": 2.877, "share_of_its_oxygens_on_Si": 0.4, "share_of_its_oxygens_on_Hf": 0.6}}, "Si_O_Si_bridges": 45, "oxygens_on_one_Si": 6, "O_O_bonds": 0}, "structure_from_the_learned_potentials": {"cell_angstrom": [10.5, 10.5, 30.0], "elements": "O O O O O Si Si O O O O O O O Si O O Si O O O Si Si Si Si O O Si O O O Si O Si O O O O O O O Si O O O Si O Si O O Si Si O O Si O Si O O Si Si O O O Si O Si O O Si O Si Hf Hf Hf Hf Hf O O O O Hf O O Hf O Hf Hf Hf O O O O Hf O Hf O O O O O O O O O O O O O O O Hf Hf O Hf O Hf O O O Hf O Hf O O O O Hf O Hf O Hf Hf Hf O O O O O O O O O Hf Ba Rb Rb Ba O O Ba Ba O O O Ba Ba O O", "tags": "111011110011111000011110100010110000011011011000010000010010110001100001212121212122212122111222111222212211211212212212111122111111212212212211111111111111111", "positions_angstrom": [[3.715, 1.407, 12.195], [2.448, 7.563, 10.598], [2.109, 4.928, 10.27], [6.349, 4.383, 5.921], [6.879, 8.9, 9.526], [7.433, 4.04, 12.832], [2.937, 6.06, 11.163], [6.809, 5.191, 11.82], [3.03, 7.819, 6.273], [0.044, 4.913, 8.651], [1.528, 2.14, 10.874], [9.892, 1.458, 12.168], [7.769, 0.13, 11.36], [7.991, 1.223, 13.946], [3.841, 0.938, 13.756], [4.617, 9.996, 6.442], [5.6, 1.878, 5.927], [1.66, 4.864, 8.708], [2.139, 3.711, 7.675], [6.364, 3.474, 13.962], [7.552, 8.082, 12.024], [5.945, 5.164, 10.42], [2.483, 8.852, 9.608], [7.954, 4.515, 6.185], [8.283, 1.32, 12.352], [3.749, 8.804, 8.622], [10.024, 2.492, 7.607], [2.183, 3.877, 6.054], [5.887, 3.525, 10.139], [4.959, 3.397, 8.0], [3.474, 9.878, 13.866], [10.473, 1.785, 10.687], [3.728, 3.622, 5.625], [8.817, 10.15, 6.321], [9.662, 0.844, 5.59], [1.021, 2.878, 5.459], [1.15, 9.013, 8.62], [5.476, 0.956, 14.071], [6.546, 6.242, 9.333], [2.187, 6.271, 8.113], [2.738, 6.061, 12.732], [6.641, 1.952, 14.614], [5.723, 0.973, 8.4], [9.372, 8.667, 10.207], [2.585, 10.169, 10.548], [6.803, 7.678, 8.472], [1.872, 5.429, 5.646], [10.202, 9.527, 9.104], [5.679, 7.827, 7.303], [3.116, 1.991, 14.698], [5.149, 3.364, 6.373], [10.038, 2.383, 5.979], [9.385, 9.998, 7.822], [8.171, 4.303, 7.801], [5.798, 0.552, 6.818], [3.792, 1.891, 9.724], [9.48, 3.697, 8.549], [8.848, 3.365, 5.439], [10.425, 0.45, 9.832], [4.233, 8.568, 7.108], [7.861, 9.074, 10.847], [9.57, 2.996, 10.022], [7.244, 10.468, 6.438], [8.555, 5.945, 5.669], [9.135, 7.288, 6.388], [4.506, 5.832, 10.776], [5.198, 2.37, 9.167], [8.223, 7.359, 7.747], [0.26, 7.228, 6.566], [1.817, 6.752, 6.601], [8.934, 8.699, 5.586], [2.881, 1.241, 10.859], [0.931, 1.311, 24.125], [5.012, 4.632, 20.334], [3.525, 3.061, 23.04], [10.295, 8.498, 20.44], [8.774, 6.561, 23.017], [3.497, 3.14, 20.975], [2.409, 4.81, 22.744], [6.672, 8.121, 19.649], [7.654, 4.812, 22.732], [2.529, 3.125, 18.793], [4.896, 3.065, 24.513], [7.338, 10.056, 24.55], [6.19, 1.31, 24.136], [0.815, 10.321, 20.215], [3.526, 6.563, 23.037], [8.098, 6.516, 19.152], [8.772, 10.061, 23.016], [2.083, 3.059, 24.561], [1.81, 5.015, 19.584], [1.531, 7.947, 19.601], [6.684, 9.168, 17.158], [6.191, 4.811, 24.133], [10.14, 3.061, 24.492], [0.935, 4.809, 24.127], [8.888, 0.96, 18.637], [0.733, 2.694, 19.74], [6.779, 5.444, 20.067], [4.936, 1.317, 22.555], [4.936, 8.311, 22.553], [7.339, 6.561, 24.548], [2.081, 6.562, 24.554], [3.873, 9.997, 20.891], [7.655, 8.31, 22.729], [10.183, 1.314, 22.535], [7.344, 6.316, 17.296], [9.037, 3.095, 20.891], [10.183, 8.315, 22.537], [9.409, 4.991, 18.726], [3.179, 1.191, 19.032], [6.192, 8.309, 24.132], [5.663, 7.403, 17.218], [7.339, 3.062, 24.55], [0.935, 8.312, 24.124], [3.938, 6.572, 20.857], [3.524, 10.064, 23.036], [4.895, 10.064, 24.508], [8.833, 10.0, 20.882], [2.08, 10.062, 24.557], [2.349, 9.86, 18.953], [9.448, 6.563, 20.837], [4.791, 1.545, 20.411], [6.112, 0.449, 19.376], [10.142, 6.562, 24.491], [4.895, 6.563, 24.513], [1.729, 9.938, 17.194], [4.875, 8.291, 20.447], [9.156, 8.323, 18.803], [2.672, 6.56, 18.593], [6.12, 2.975, 20.733], [10.424, 4.548, 20.357], [8.772, 3.062, 23.017], [9.894, 1.292, 20.332], [2.407, 1.314, 22.742], [10.183, 4.81, 22.539], [4.874, 7.176, 15.498], [2.41, 8.315, 22.743], [4.933, 4.816, 22.554], [3.958, 8.468, 18.572], [10.139, 10.067, 24.49], [7.654, 1.311, 22.738], [4.598, 5.971, 18.347], [7.629, 9.839, 18.746], [7.333, 3.108, 18.366], [4.598, 0.489, 16.744], [0.487, 1.437, 15.696], [9.73, 5.559, 15.891], [10.37, 7.194, 14.363], [7.637, 2.714, 11.891], [1.912, 8.285, 15.149], [3.541, 4.462, 15.258], [2.014, 3.421, 17.008], [8.734, 4.629, 13.533], [1.962, 6.39, 16.85], [9.837, 6.537, 12.166], [5.185, 8.058, 13.13], [4.585, 3.36, 18.732], [6.756, 2.093, 16.173]]}, "structure_after_r2SCAN": {"cell_angstrom": [10.5, 10.5, 30.0], "elements": "O O O O O Si Si O O O O O O O Si O O Si O O O Si Si Si Si O O Si O O O Si O Si O O O O O O O Si O O O Si O Si O O Si Si O O Si O Si O O Si Si O O O Si O Si O O Si O Si Hf Hf Hf Hf Hf O O O O Hf O O Hf O Hf Hf Hf O O O O Hf O Hf O O O O O O O O O O O O O O O Hf Hf O Hf O Hf O O O Hf O Hf O O O O Hf O Hf O Hf Hf Hf O O O O O O O O O Hf Ba Rb Rb Ba O O Ba Ba O O O Ba Ba O O", "tags": "111011110011111000011110100010110000011011011000010000010010110001100001212121212122212122111222111222212211211212212212111122111111212212212211111111111111111", "positions_angstrom": [[3.412, 1.207, 12.386], [2.432, 7.543, 10.535], [2.086, 4.91, 10.265], [6.349, 4.383, 5.921], [6.894, 8.888, 9.532], [7.225, 3.862, 12.85], [2.924, 6.063, 11.111], [6.654, 5.094, 11.882], [3.03, 7.819, 6.273], [0.044, 4.913, 8.651], [1.507, 2.141, 10.815], [9.87, 1.476, 12.192], [7.831, 0.01, 11.426], [7.923, 1.154, 13.98], [3.795, 0.395, 13.763], [4.617, 9.996, 6.442], [5.6, 1.878, 5.927], [1.66, 4.864, 8.708], [2.139, 3.711, 7.675], [6.102, 3.182, 13.858], [7.578, 7.93, 11.984], [5.934, 5.143, 10.392], [2.474, 8.848, 9.592], [7.954, 4.515, 6.185], [8.265, 1.244, 12.386], [3.749, 8.804, 8.622], [10.024, 2.492, 7.607], [2.183, 3.877, 6.054], [6.002, 3.525, 10.066], [4.959, 3.397, 8.0], [3.534, 9.308, 13.734], [10.443, 1.783, 10.696], [3.728, 3.622, 5.625], [8.817, 10.15, 6.321], [9.662, 0.844, 5.59], [1.021, 2.878, 5.459], [1.15, 9.013, 8.62], [5.458, 0.535, 13.839], [6.577, 6.242, 9.353], [2.187, 6.271, 8.113], [2.765, 6.096, 12.674], [6.413, 1.666, 14.512], [5.723, 0.973, 8.4], [9.393, 8.616, 10.185], [2.556, 10.181, 10.482], [6.803, 7.678, 8.472], [1.872, 5.429, 5.646], [10.202, 9.527, 9.104], [5.679, 7.827, 7.303], [3.131, 1.217, 14.953], [5.149, 3.364, 6.373], [10.038, 2.383, 5.979], [9.385, 9.998, 7.822], [8.171, 4.303, 7.801], [5.798, 0.552, 6.818], [3.917, 1.916, 9.95], [9.48, 3.697, 8.549], [8.848, 3.365, 5.439], [10.373, 0.444, 9.852], [4.233, 8.568, 7.108], [7.89, 8.979, 10.858], [9.543, 3.0, 10.026], [7.244, 10.468, 6.438], [8.555, 5.945, 5.669], [9.135, 7.288, 6.388], [4.476, 5.791, 10.671], [5.228, 2.37, 9.179], [8.223, 7.359, 7.747], [0.26, 7.228, 6.566], [1.817, 6.752, 6.601], [8.934, 8.699, 5.586], [2.844, 1.212, 10.915], [0.561, 0.29, 24.213], [4.614, 3.625, 20.394], [3.155, 2.04, 23.128], [9.967, 7.499, 20.518], [8.404, 5.54, 23.105], [3.141, 2.108, 21.044], [2.039, 3.788, 22.832], [6.309, 7.109, 19.747], [7.284, 3.791, 22.82], [2.127, 2.125, 18.883], [4.526, 2.044, 24.601], [6.968, 9.034, 24.638], [5.82, 0.288, 24.224], [0.437, 9.335, 20.205], [3.156, 5.542, 23.125], [7.725, 5.515, 19.25], [8.402, 9.04, 23.104], [1.712, 2.037, 24.649], [1.424, 4.046, 19.644], [1.184, 6.987, 19.636], [6.427, 8.306, 17.26], [5.821, 3.79, 24.221], [9.77, 2.039, 24.58], [0.565, 3.787, 24.215], [8.494, -0.003, 18.76], [0.364, 1.702, 19.872], [6.39, 4.408, 20.104], [4.565, 0.296, 22.643], [4.566, 7.29, 22.641], [6.969, 5.54, 24.636], [1.711, 5.54, 24.642], [3.465, 8.978, 21.008], [7.285, 7.289, 22.817], [9.813, 0.293, 22.623], [7.01, 5.442, 17.383], [8.659, 2.098, 20.984], [9.813, 7.294, 22.625], [9.03, 3.989, 18.811], [2.896, 0.209, 19.088], [5.822, 7.287, 24.22], [5.351, 6.568, 17.322], [6.969, 2.041, 24.638], [0.564, 7.291, 24.212], [3.572, 5.574, 20.924], [3.154, 9.043, 23.124], [4.525, 9.043, 24.596], [8.483, 8.982, 20.975], [1.71, 9.04, 24.645], [2.006, 8.898, 18.95], [9.077, 5.556, 20.927], [4.402, 0.46, 20.541], [5.738, -0.634, 19.555], [9.772, 5.541, 24.579], [4.525, 5.541, 24.601], [1.488, 9.047, 17.176], [4.501, 7.3, 20.524], [8.823, 7.314, 18.894], [2.306, 5.596, 18.655], [5.703, 1.941, 20.701], [10.048, 3.558, 20.44], [8.402, 2.041, 23.105], [9.536, 0.3, 20.435], [2.037, 0.292, 22.83], [9.813, 3.788, 22.627], [4.62, 6.432, 15.581], [2.04, 7.293, 22.832], [4.563, 3.794, 22.642], [3.628, 7.554, 18.654], [9.769, 9.046, 24.578], [7.284, 0.289, 22.826], [4.254, 5.12, 18.344], [7.315, 8.846, 18.914], [7.03, 2.157, 18.457], [4.449, -0.342, 16.762], [0.448, 0.6, 15.509], [9.525, 5.157, 15.985], [10.283, 6.765, 14.412], [7.56, 2.593, 11.87], [2.014, 7.473, 15.062], [3.673, 3.508, 15.905], [1.624, 2.46, 17.116], [8.464, 4.456, 13.641], [1.642, 5.539, 16.897], [9.698, 6.289, 12.223], [5.29, 7.456, 13.256], [4.11, 2.605, 18.681], [6.226, 1.814, 16.078]]}, "run_times": ["melt and quench of 2 cells with the learned potential PET-MAD, 64 runs (159 atoms): 1,761 to 6,635 s each on 4 vCPUs (AMD EPYC, Intel Xeon).", "r²SCAN relaxation, 123 runs (159 atoms): 126 to 4,817 s each on 16 vCPUs (AMD EPYC, Intel Xeon).", "HSE06 single point, 4 runs (159 atoms): 655 to 1,001 s each on 16 vCPUs (Intel Xeon)."]}